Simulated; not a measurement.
{"formula": "CsCuVCl6", "space_group": "C2", "property": "refractive index and optical absorption", "method": {"name": "r²SCAN+U+rVV10 by independent particles, moved to HSE06's gap, without excitons, local fields, phonons or spin–orbit coupling", "program": "dft", "known_error": "We have no test on magnets, and in our tests on 54 other crystals with direct gaps over 1.2 eV, it missed the refractive index measured below the gap by 3% on average."}, "notes": ["The onsets share the error of HSE06's gap. In our tests on 44 magnetic insulators of 3d metals, HSE06 missed the measured gap, mostly an edge of absorption, by 0.7 eV on average, and was usually too wide.", "Coordinates of k are in the reciprocal axes of the conventional cell.", "The remaining notes are on the crystal's structure and ground state.", "r²SCAN binds monovalent Cu in halides too weakly against divalent Cu and the metal, by 0.3 to 0.5 eV for each Cu atom in our tests against measurement. So it makes the real CuCl, CuBr and CuI unstable, and halides with less Cu too stable.", "r²SCAN+U+rVV10 can choose the wrong magnetic order, or give one to a crystal that really has none.", "With a U, an order of the d orbitals can distort a crystal far more than it really does."], "caution": "Some of these results are doubtful; see the notes after them.", "values": {"refractive_index_at_long_wavelengths": 1.77, "electronic_permittivity": 3.13, "refractive_index_at_589_nm": 1.84, "refractive_index_at_589_nm_by_polarisation": {"at 34° from c": 1.72, "at 38° from a": 1.88, "along b": 1.9}, "birefringence_at_long_wavelengths": 0.132, "birefringence_at_589_nm": 0.175, "abbe_number": null, "onset_of_direct_absorption_at_1_per_μm_eV": 2.62, "onset_above_band_gap_eV": 0.08, "onset_of_direct_absorption_at_10_per_μm_eV": 4.05, "direct_absorption_at_589_nm_per_μm": 0, "efficiency_of_an_ideal_solar_cell_0.5_μm_thick_by_direct_absorption_percent": 8.8}, "structure": {"cell": {"a": 6.557, "b": 10.383, "c": 7.722, "beta": 94.58}, "sites": [["Cs", "2a", 0, 0, 0], ["Cu", "2b", 0, 0.7063, 0.5], ["V", "2b", 0, 0.3609, 0.5], ["Cl", "4c", 0.1254, 0.5434, 0.6781], ["Cl", "4c", 0.1633, 0.2264, 0.7035], ["Cl", "4c", 0.1913, 0.8582, 0.6545]], "relaxed_in": "r²SCAN+U+rVV10 (U = 1 eV on V)", "starting_structure": "a calculated one from the Alexandria database"}, "ground_state": {"method": "r²SCAN+U+rVV10", "program": "dft", "energy_above_hull_meV_per_atom": 50, "magnetic_order": "ferrimagnetic", "kind_of_order_is_decided_in_this_method": false}, "notes_on_the_results": {"notes": ["Every transition is moved up by 1.63 eV, which makes the least direct gap 2.60 eV, as in HSE06. The band gap in HSE06 is 2.55 eV, and without phonons nothing is absorbed between the two.", "The transition across r²SCAN+U+rVV10's least direct gap, at a point near k = (0, 0.62, 0.49), is forbidden or nearly so: its Kane energy 2|p|²/m is under 0.01 eV. No transition at that point up to 3.0 eV higher has a mean Kane energy of 1 eV.", "Some polarisation reaches 1 per μm at 2.60 eV, and at 3.62 eV all of them do, a spread of 1.02 eV. The first polarisation lies nearly perpendicular to the bc plane and the last at 37° from c, 59° apart. In between, the strongest absorption falls back to 0.51 per μm, at 3.02 eV.", "Up to 10 eV, the mean ε₂, smoothed by 0.1 eV, has 7 peaks, of which the lowest in energy and the most prominent are 0.55 at 2.8 eV, 0.59 at 3.2 eV, 1.5 at 4.7 eV and 2.4 at 6.4 eV.", "The mean index rises by 0.1129 from 656 to 486 nm, for an Abbe number of 7.4, which doesn't count, since the crystal absorbs at or near those wavelengths.", "Sunlight (AM1.5G) offers 5.6 mA/cm² above the band gap of 2.55 eV, of which a film 500 nm thick on a mirror, with no reflection at its front, absorbs 4.3. With only the radiative loss of a perfect absorber with that gap, a film's efficiency would be 8.8%. That is as uncertain as the absorption near the edge.", "The shift exceeds the gap that it corrects, so the strength of the absorption near the edge is uncertain. Where that absorption is strong, the index is uncertain too, even at long wavelengths. In a magnet one shift for all transitions is crude, and those within an ion's own shell, which colour many such crystals, are missing.", "The remaining notes are on the crystal's structure and ground state.", "The crystal's relaxation began in space group P312 with 9 atoms in the primitive cell, and didn't keep that symmetry.", "The magnetic order is undecided, since the lowest states are too close to rank with confidence.", "The crystal has moments on Cu, which has no U, and in our tests on such compounds the gap in r²SCAN+U+rVV10 was typically a third of HSE06's."]}, "run_times": {"this_property": ["HSE06 single point with band energies (9 atoms, 40 k-points, bands at 6 k-points, spin-polarised): 65 s on 16 vCPUs (Intel Xeon).", "r²SCAN+U+rVV10 single point with independent-particle optics (9 atoms, 144 k-points, 72-point k-mesh for the optics, 94 bands, k·p interpolation between the k-points, spin-polarised): 61 s on 16 vCPUs (Intel Xeon).", "r²SCAN+U+rVV10 single point with independent-particle optics (9 atoms, 144 k-points, 1 k-point for the optics, 20 empty bands, spin-polarised): 94 s on 16 vCPUs (Intel Xeon).", "Together these used 59 vCPU-minutes."]}}